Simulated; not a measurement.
{"formula": "Ca2Sn", "space_group": "Pnma", "property": "point defect", "of": {"defect": "Sb on Sn's site"}, "method": {"name": "HSE06 supercell at one k-point, with the atoms held where r²SCAN left them after a search in PBEsol, and corrected for its size", "program": "VASP 6.6.1, with our DFT code for the band gap and the permittivities, and pydefect 0.10.1 for the correction"}, "notes": ["Only the nearest neighbours are listed, so longer bonds may be left out.", "A shallow level's depth isn't the hybrid's own, since the model takes its mass and permittivity from the study in r²SCAN."], "caution": "Some of these results are doubtful; see the notes after them.", "structure": {"cell": {"a": 7.926, "b": 5.067, "c": 9.532}, "sites": [["Ca", "4c", 0.0216, 0.25, 0.1839], ["Ca", "4c", 0.1574, 0.25, 0.5715], ["Sn", "4c", 0.2508, 0.25, 0.8921]], "relaxed_in": "r²SCAN", "starting_structure": "a calculated one from the Materials Project"}, "values": {"host_band_gap_eV": 0.39, "stable_charges": [1, 0], "further_charges_may_be_stable": true, "transition_levels": [{"charges": "+1/0", "above_valence_band_eV": 0.39, "below_conduction_band_eV": 0.0, "kind": "shallow donor"}]}, "ground_state": {"method": "r²SCAN", "program": "our DFT code", "energy_above_hull_meV_per_atom": 0, "magnetic_order": "none"}, "notes_on_the_results": {"notes": ["Charges from +1 to −1 were calculated, in a supercell of 48 atoms whose images lie 12.4 Å apart. There, at one mean-value k-point, away from Γ, VASP relaxed ten defect structures with PBEsol, and then, with r²SCAN, the best at each charge that the defect held. A relaxation stops, often at its first step in the second functional, once it is predicted to gain under 4 meV more in the first or 8 meV in the second, and that gain is counted. One that runs out of steps may have up to 50 meV left. The size correction (after Kumagai and Oba) uses a static permittivity of 22 to 26 by axis, from our DFT code's perturbation theory with r²SCAN. That functional gives this crystal a direct gap of only 0.31 eV, so the permittivity is a rough one, from a coarse k-mesh that avoids the points of high symmetry.", "VASP then ran HSE06 on two of the defect's structures and on the perfect cell, with the atoms held. Those are the states that were stable in r²SCAN or might become so, and the hybrid hasn't tested any other charge. The valence-band top is the perfect cell's highest level, moved by r²SCAN's step from its k-point to the true top, and the gap of 0.4 eV is HSE06's by our DFT code. These values leave out spin–orbit coupling, which hardly changes the ground state's gap.", "As the Fermi level rises through the gap, the defect's charge goes from +1 to 0. (+1/0) is shallow: no deeper state of its electron was found, and a hydrogen-like model with a calculated band mass of 0.28 free-electron masses binds it by under 0.01 eV. No negative state was found to be stable in the gap.", "Counting from the valence-band top, the study from r²SCAN's energies, in the same gap, has (+1/0) shallow, under 0.01 eV from the conduction-band bottom by a hydrogen-like model.", "At a charge of +1, it has 9 Ca at 3.15 to 3.77 Å, where Sn had 9 Ca at 3.14 to 3.69 Å.", "In HSE06 some of the charge is in a band at a charge of 0, so that state is left out.", "At a charge of −1 the extra electrons spread widely from each of the search's usual starting structures that settled in PBEsol, whose conduction band lies too low. So four distorted starting structures were relaxed again at a k-point where that band lies 0.32 eV higher. None gave a settled structure with those electrons localised in the gap. A DX centre isn't ruled out.", "These further numbers aren't settled. A state at a charge of 0 isn't counted, since some of the charge is in a band. If it is counted, then by HSE06's own states, at +1 and 0, (+1/0) lies 0.15 eV inside the conduction band. The energy of so spread an electron depends on the cell. At its one k-point, the perfect crystal's lowest empty level lies 0.34 eV above the conduction-band bottom, and the electron gains up to 0.09 eV by exchange with itself.", "The remaining notes are on the crystal's structure and ground state.", "In r²SCAN, a gap as narrow as this crystal's is often half the real one, or less."], "on_the_method": {"known_error": "Twenty donors' levels were 0.13 eV from measured ones on average, but the eight deeper than 0.1 eV were 0.3 off and the worst 1.2."}}, "run_times": {"this_property": ["Our DFT code, r²SCAN single point (12 atoms, 45 k-points): 11 s on 4 vCPUs (AMD EPYC).", "Our DFT code, HSE06 single point with band energies (12 atoms, 54 k-points, bands at 3 k-points): 4.5 min on 16 vCPUs (AMD EPYC).", "Our DFT code, r²SCAN single point with band energies (12 atoms, 54 k-points, bands at 4 k-points): 12 s on 4 vCPUs (AMD EPYC).", "Our DFT code, r²SCAN DFPT permittivity and Born charges with their ground state (12 atoms, 45 k-points): 3.5 min on 16 vCPUs (AMD EPYC).", "Our DFT code, r²SCAN DFPT Γ-point phonons with their ground state (12 atoms, 45 k-points): 17 min on 16 vCPUs (AMD EPYC).", "pydefect, finite-size charge corrections, 10 runs: 2 to 3 s each on 4 vCPUs (AMD EPYC), summing to 21 s.", "Its runs, timed or not, include those on the perfect crystal, and the semilocal search for the defect's structures."]}}